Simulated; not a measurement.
{"material": "Y₅Sn₃ on Ge(111)", "family": "metallic compounds on silicon and germanium", "design": {"semiconductor": "Ge", "face": "(111)", "contact": "Y5Sn3"}, "name": "Y₅Sn₃ on Ge(111)", "semiconductor": "Ge", "semiconductor_face": "(111)", "contact": "Y5Sn3", "contact_structure": "relaxed from COD 1527516", "contact_space_group": "P6_3/mcm", "spin": "none, so any magnetic order is left out", "terminating_element": null, "segregated_element": null, "method": "Periodic cells of alternating semiconductor and contact, each with two interfaces and its own orientation of the contact, which takes the strain. The learned potential PET-MAD chose each cell's endings and arrangement. Our DFT code then relaxed all but the semiconductor's middle in r²SCAN (PAW, 480 eV). A barrier joins r²SCAN's Fermi level to the bulk's HSE06 band edges through the electrostatic potential in that middle, with spin–orbit coupling in the valence edge. It and the interface energy are means of the cell's two interfaces. The interface energy is against the bulk semiconductor and the strained contact, whose strain energy is the learned potential's, at the chemical potentials given, which are in the middle of any range that is left free, and against the pure element for any added atoms. That with no reservoir has each cell at the potentials that favour it least, of those that the two crystals allow. A relaxation has settled once its forces are under 0.12 eV/Å and the next step promises under 0.03 eV, or once they are under 0.35 eV/Å and two steps have gained under 0.03 eV.", "check_against_measurements": {"summary": "This method failed its comparison with measurements on such contacts. Against published barriers of 12 compound contacts on Si and Ge, half of them sputtered nitrides and most with one reading, it was 0.30 eV off (root mean square). The difference between two contacts was 0.36 eV off, which is worse than the 0.26 eV of predicting none, and had the right sign in only 7 of 18 pairs that differ by 0.2 eV or more. Three of the nitrides, including the worst miss, had an amorphous layer at the interface, which the calculation lacks, but it fails without them too. SiGe and interface energies are unchecked. So these values are this method's, and aren't known to be a real contact's.", "properties": {}}, "known_limit": "In the comparison with measurements, six of the seven contacts on Ge whose electron barriers were calculated under 0.35 eV measure 0.49 to 0.60 eV. So a low calculated electron barrier on Ge, or a high one for holes, is probably not a real contact's.", "notes": ["every interface is clean and at 0 K; the search lets the outer 3 to 4 Å of each crystal mix, which for a reactive metal can take up most or all of the contact, as that may be only 11 Å thick", "the search is short and can miss the lowest arrangement, and the barriers have no image lowering or band bending", "the k-mesh is shifted to leave out the zone's centre, so states at a band's very edge aren't sampled; a negative barrier means that the Fermi level lies in the band, and its size is rough", "VASP supplied the band edges' small steps from the k-mesh to the true extrema, and the spin–orbit shift"], "caution": "Some of these results are doubtful; see the notes after them.", "electron_barrier_eV": 0.42, "hole_barrier_eV": 0.23, "hse06_band_gap_eV": 0.65, "interface_energy_J_per_m2": -0.2, "interface_energy_with_no_reservoir_J_per_m2": 0.33, "values_are": "means over the cells", "cells_without_a_result": 0, "barrier_standard_error_eV": 0.14, "barrier_standard_error_is": "from the 0.14 eV by which such a contact's cells usually scatter", "chemical_potentials_against_the_elements_eV": {"Ge": 0.0, "Y": -0.75, "Sn": -1.25}, "cells": [{"contact_face": "(11-20)", "contact_strains_percent": [5.5, 3.4], "area_angstrom2": 111.6, "formula": "Ge123Sn18Y40", "electron_barrier_eV": 0.42, "hole_barrier_eV": 0.23, "interface_energy_J_per_m2": -0.2, "rough_electron_barriers_at_the_semiconductors_upper_and_lower_faces_from_the_field_in_its_middle_eV": [0.5, 0.34], "depth_of_the_deepest_atom_whose_bonding_differs_from_the_bulks_angstrom": 4.1, "k_mesh": [4, 2, 1], "largest_force_eV_per_angstrom": 0.077, "relaxation_settled": true, "thickest_mixed_layer_angstrom": 3.1, "contact_atoms": 58, "contact_atoms_over_3.6_angstrom_from_the_semiconductors": 32, "structure_from_the_learned_potential": {"lattice_angstrom": [[0.0, 6.951, 0.0], [-16.053, 0.0, 0.0], [4.213, -1.132, 40.324]], "species": ["Sn", "Sn", "Y", "Y", "Sn", "Sn", "Sn", "Y", "Y", "Y", "Y", "Y", "Y", "Ge", "Ge", "Ge", "Ge", "Y", "Ge", "Ge", "Ge", "Ge", "Ge", "Ge", "Ge", "Ge", "Y", "Ge", "Ge", "Ge", "Ge", "Ge", "Ge", "Ge", "Ge", "Ge", "Ge", "Ge", "Ge", "Ge", "Ge", "Ge", "Ge", "Ge", "Ge", "Ge", "Ge", "Ge", "Ge", "Ge", "Ge", "Ge", "Ge", "Ge", "Ge", "Ge", "Ge", "Ge", "Ge", "Ge", "Ge", "Ge", "Ge", "Ge", "Ge", "Ge", "Ge", "Ge", "Ge", "Ge", "Ge", "Ge", "Ge", "Ge", "Ge", "Ge", "Ge", "Ge", "Ge", "Ge", "Ge", "Ge", "Ge", "Ge", "Ge", "Ge", "Ge", "Ge", "Ge", "Ge", "Ge", "Ge", "Ge", "Ge", "Ge", "Ge", "Ge", "Ge", "Ge", "Ge", "Ge", "Ge", "Ge", "Ge", "Ge", "Ge", "Ge", "Ge", "Ge", "Ge", "Ge", "Ge", "Ge", "Ge", "Ge", "Ge", "Ge", "Ge", "Ge", "Ge", "Ge", "Ge", "Ge", "Y", "Y", "Ge", "Ge", "Ge", "Ge", "Ge", "Ge", "Ge", "Ge", "Y", "Ge", "Y", "Ge", "Ge", "Ge", "Ge", "Ge", "Ge", "Y", "Y", "Y", "Y", "Sn", "Y", "Y", "Sn", "Sn", "Y", "Y", "Sn", "Sn", "Y", "Y", "Sn", "Y", "Y", "Y", "Y", "Sn", "Y", "Y", "Sn", "Sn", "Y", "Y", "Sn", "Sn", "Y", "Y", "Sn", "Y", "Y", "Y", "Y", "Sn", "Y", "Y"], "cartesian_positions_angstrom": [[-7.128, 6.653, -15.881], [-0.824, 6.645, -15.84], [-3.985, 6.61, -15.668], [-12.026, 3.154, -14.977], [-15.221, 3.275, -15.092], [-8.808, 3.189, -14.787], [-4.012, 3.259, -14.286], [-9.9, 6.596, -14.074], [-14.086, 6.65, -14.005], [-6.485, 1.404, -13.226], [-6.615, 4.942, -13.194], [-1.521, 1.341, -13.138], [-1.455, 4.833, -13.152], [-11.946, 1.253, -12.744], [-4.045, 6.632, -12.782], [-12.012, 4.904, -12.512], [-15.276, 2.913, -12.516], [-9.749, 2.931, -11.77], [-4.156, 4.365, -11.746], [-8.32, 6.945, -11.337], [-15.964, 6.507, -11.295], [-14.162, 4.717, -11.193], [-10.855, 6.659, -11.056], [-6.187, 3.06, -10.897], [-4.169, 1.268, -10.89], [-2.262, 3.032, -10.878], [-13.784, 1.41, -10.627], [-10.027, 3.439, -8.865], [-8.024, 6.924, -8.762], [-16.067, -0.009, -8.76], [-11.849, 6.903, -8.643], [-14.001, 3.642, -8.716], [-4.036, 0.119, -8.649], [-6.092, 3.47, -8.503], [-2.021, 3.491, -8.514], [-14.008, 1.161, -7.78], [-8.13, 4.634, -7.81], [-11.931, 4.591, -7.795], [-9.938, 1.224, -7.785], [-4.052, 4.696, -7.815], [0.021, 4.67, -7.791], [-6.065, 1.137, -7.755], [-1.991, 1.161, -7.766], [-6.02, 1.158, -5.325], [-8.027, 4.634, -5.325], [-2.007, 1.158, -5.325], [-4.013, 4.634, -5.325], [-14.047, 1.158, -5.325], [0.0, 4.634, -5.325], [-10.033, 1.158, -5.325], [-12.04, 4.634, -5.325], [-4.013, 2.317, -4.506], [-6.02, 5.793, -4.506], [0.0, 2.317, -4.506], [-2.007, 5.793, -4.506], [-12.04, 2.317, -4.506], [-14.047, 5.793, -4.506], [-8.027, 2.317, -4.506], [-10.033, 5.793, -4.506], [-4.013, 2.317, -2.048], [-6.02, 5.793, -2.048], [0.0, 2.317, -2.048], [-2.007, 5.793, -2.048], [-12.04, 2.317, -2.048], [-14.047, 5.793, -2.048], [-8.027, 2.317, -2.048], [-10.033, 5.793, -2.048], [-2.007, 3.476, -1.229], [-4.013, 6.951, -1.229], [-14.047, 3.476, -1.229], [0.0, 6.951, -1.229], [-10.033, 3.476, -1.229], [-12.04, 6.951, -1.229], [-6.02, 3.476, -1.229], [-8.027, 6.951, -1.229], [-2.007, 3.476, 1.229], [-4.013, 6.951, 1.229], [-14.047, 3.476, 1.229], [0.0, 6.951, 1.229], [-10.033, 3.476, 1.229], [-12.04, 6.951, 1.229], [-6.02, 3.476, 1.229], [-8.027, 6.951, 1.229], [0.0, 4.634, 2.048], [-2.007, 1.158, 2.048], [-12.04, 4.634, 2.048], [-14.047, 1.158, 2.048], [-8.027, 4.634, 2.048], [-10.033, 1.158, 2.048], [-4.013, 4.634, 2.048], [-6.02, 1.158, 2.048], [0.0, 4.634, 4.506], [-2.007, 1.158, 4.506], [-12.04, 4.634, 4.506], [-14.047, 1.158, 4.506], [-8.027, 4.634, 4.506], [-10.033, 1.158, 4.506], [-4.013, 4.634, 4.506], [-6.02, 1.158, 4.506], [-14.047, 5.793, 5.325], [0.0, 2.317, 5.325], [-10.033, 5.793, 5.325], [-12.04, 2.317, 5.325], [-6.02, 5.793, 5.325], [-8.027, 2.317, 5.325], [-2.007, 5.793, 5.325], [-4.013, 2.317, 5.325], [-10.04, 5.739, 7.709], [-12.045, 2.341, 7.777], [-6.02, 5.834, 7.797], [-2.052, 5.842, 7.831], [-13.986, 5.754, 7.822], [-3.986, 2.394, 7.804], [-8.038, 2.33, 7.805], [-16.044, 2.443, 7.833], [-16.011, 6.958, 8.569], [-11.957, 0.02, 8.628], [-10.051, 3.469, 8.642], [-4.081, 0.092, 8.762], [-6.02, 3.526, 8.616], [-8.088, -0.023, 8.53], [-13.979, 3.492, 8.855], [-2.052, 3.596, 8.843], [-1.716, 1.399, 10.715], [-13.907, 1.261, 11.06], [-11.162, 6.604, 11.007], [-15.931, 6.108, 11.035], [-15.944, 3.558, 11.093], [-10.389, 4.064, 11.049], [-4.367, 6.98, 11.337], [-5.945, 3.714, 11.065], [-8.58, 6.932, 10.924], [-6.639, 1.384, 11.664], [-13.374, 4.72, 11.909], [-8.142, 4.811, 12.075], [-2.294, 4.882, 12.361], [-11.78, 2.484, 12.464], [-3.663, 2.291, 12.554], [0.069, 0.883, 13.354], [-7.805, 1.61, 13.864], [-15.828, 3.616, 13.57], [-13.718, 6.808, 13.791], [-10.632, 7.228, 13.846], [-5.065, 7.288, 14.216], [-5.744, 3.75, 13.95], [-9.901, 3.692, 14.152], [-7.798, 5.95, 15.058], [-1.95, 2.176, 14.967], [-13.616, 2.425, 14.952], [-3.01, 5.364, 15.597], [-12.435, 5.263, 15.737], [-15.789, 5.672, 15.719], [-7.763, 1.91, 16.659], [-10.903, 2.105, 16.732], [-4.664, 2.212, 16.75], [-9.727, 5.507, 17.378], [-5.837, 5.412, 17.371], [-15.81, 1.993, 17.346], [-13.09, 7.283, 18.256], [-2.502, 7.266, 18.199], [-13.244, 3.802, 18.391], [-2.323, 3.807, 18.356], [-15.811, 5.674, 19.126], [-5.797, 2.064, 19.604], [-9.76, 2.057, 19.587], [-4.63, 5.527, 20.17], [-10.956, 5.543, 20.158], [-7.785, 5.546, 20.545], [-15.816, 2.008, 20.628], [-2.908, 2.019, 20.967], [-12.66, 2.015, 20.988], [-1.727, 5.562, 21.583], [-13.857, 5.565, 21.612], [-7.774, 2.042, 22.012], [-5.137, 7.267, 22.866], [-10.423, 7.249, 22.816], [-5.143, 3.791, 22.862], [-10.413, 3.83, 22.786], [-7.792, 5.534, 23.821], [-13.861, 2.054, 23.777], [-1.791, 2.071, 23.782]]}, "structure_relaxed_in_r2scan": {"lattice_angstrom": [[0.0, 6.951, 0.0], [-16.053, 0.0, 0.0], [4.224, -1.081, 40.245]], "species": ["Sn", "Sn", "Y", "Y", "Sn", "Sn", "Sn", "Y", "Y", "Y", "Y", "Y", "Y", "Ge", "Ge", "Ge", "Ge", "Y", "Ge", "Ge", "Ge", "Ge", "Ge", "Ge", "Ge", "Ge", "Y", "Ge", "Ge", "Ge", "Ge", "Ge", "Ge", "Ge", "Ge", "Ge", "Ge", "Ge", "Ge", "Ge", "Ge", "Ge", "Ge", "Ge", "Ge", "Ge", "Ge", "Ge", "Ge", "Ge", "Ge", "Ge", "Ge", "Ge", "Ge", "Ge", "Ge", "Ge", "Ge", "Ge", "Ge", "Ge", "Ge", "Ge", "Ge", "Ge", "Ge", "Ge", "Ge", "Ge", "Ge", "Ge", "Ge", "Ge", "Ge", "Ge", "Ge", "Ge", "Ge", "Ge", "Ge", "Ge", "Ge", "Ge", "Ge", "Ge", "Ge", "Ge", "Ge", "Ge", "Ge", "Ge", "Ge", "Ge", "Ge", "Ge", "Ge", "Ge", "Ge", "Ge", "Ge", "Ge", "Ge", "Ge", "Ge", "Ge", "Ge", "Ge", "Ge", "Ge", "Ge", "Ge", "Ge", "Ge", "Ge", "Ge", "Ge", "Ge", "Ge", "Ge", "Ge", "Ge", "Ge", "Y", "Y", "Ge", "Ge", "Ge", "Ge", "Ge", "Ge", "Ge", "Ge", "Y", "Ge", "Y", "Ge", "Ge", "Ge", "Ge", "Ge", "Ge", "Y", "Y", "Y", "Y", "Sn", "Y", "Y", "Sn", "Sn", "Y", "Y", "Sn", "Sn", "Y", "Y", "Sn", "Y", "Y", "Y", "Y", "Sn", "Y", "Y", "Sn", "Sn", "Y", "Y", "Sn", "Sn", "Y", "Y", "Sn", "Y", "Y", "Y", "Y", "Sn", "Y", "Y"], "cartesian_positions_angstrom": [[-7.175, 6.543, -15.809], [-0.772, 6.489, -15.773], [-3.98, 6.652, -15.578], [-12.004, 3.106, -14.957], [-15.195, 3.246, -15.057], [-8.806, 3.182, -14.749], [-4.033, 3.162, -14.236], [-10.024, 6.436, -13.966], [-13.978, 6.3, -13.909], [-6.557, 1.369, -13.22], [-6.628, 4.913, -13.115], [-1.27, 1.408, -13.162], [-1.605, 4.852, -13.099], [-12.032, 1.278, -12.78], [-4.029, 6.697, -12.729], [-11.871, 4.658, -12.287], [-15.32, 3.284, -12.435], [-9.787, 2.776, -11.722], [-4.205, 4.389, -11.701], [-8.319, 6.912, -11.275], [-15.98, 6.374, -11.221], [-13.969, 4.739, -10.998], [-10.955, 6.76, -11.106], [-6.239, 2.992, -10.866], [-4.249, 1.248, -10.817], [-2.363, 2.935, -10.897], [-13.934, 1.47, -10.742], [-10.005, 3.478, -8.844], [-8.043, 6.945, -8.727], [-16.073, 0.014, -8.74], [-11.85, 6.942, -8.657], [-13.99, 3.656, -8.633], [-4.05, 0.112, -8.608], [-6.102, 3.479, -8.484], [-2.034, 3.487, -8.553], [-14.002, 1.166, -7.826], [-8.121, 4.652, -7.788], [-11.917, 4.625, -7.785], [-9.95, 1.251, -7.777], [-4.05, 4.673, -7.819], [-0.003, 4.672, -7.794], [-6.075, 1.145, -7.742], [-2.001, 1.174, -7.763], [-6.02, 1.158, -5.325], [-8.027, 4.634, -5.325], [-2.007, 1.158, -5.325], [-4.013, 4.634, -5.325], [-14.047, 1.158, -5.325], [0.0, 4.634, -5.325], [-10.033, 1.158, -5.325], [-12.04, 4.634, -5.325], [-4.013, 2.317, -4.506], [-6.02, 5.793, -4.506], [0.0, 2.317, -4.506], [-2.007, 5.793, -4.506], [-12.04, 2.317, -4.506], [-14.047, 5.793, -4.506], [-8.027, 2.317, -4.506], [-10.033, 5.793, -4.506], [-4.013, 2.317, -2.048], [-6.02, 5.793, -2.048], [0.0, 2.317, -2.048], [-2.007, 5.793, -2.048], [-12.04, 2.317, -2.048], [-14.047, 5.793, -2.048], [-8.027, 2.317, -2.048], [-10.033, 5.793, -2.048], [-2.007, 3.476, -1.229], [-4.013, 6.951, -1.229], [-14.047, 3.476, -1.229], [0.0, 6.951, -1.229], [-10.033, 3.476, -1.229], [-12.04, 6.951, -1.229], [-6.02, 3.476, -1.229], [-8.027, 6.951, -1.229], [-2.007, 3.476, 1.229], [-4.013, 6.951, 1.229], [-14.047, 3.476, 1.229], [0.0, 6.951, 1.229], [-10.033, 3.476, 1.229], [-12.04, 6.951, 1.229], [-6.02, 3.476, 1.229], [-8.027, 6.951, 1.229], [0.0, 4.634, 2.048], [-2.007, 1.158, 2.048], [-12.04, 4.634, 2.048], [-14.047, 1.158, 2.048], [-8.027, 4.634, 2.048], [-10.033, 1.158, 2.048], [-4.013, 4.634, 2.048], [-6.02, 1.158, 2.048], [0.0, 4.634, 4.506], [-2.007, 1.158, 4.506], [-12.04, 4.634, 4.506], [-14.047, 1.158, 4.506], [-8.027, 4.634, 4.506], [-10.033, 1.158, 4.506], [-4.013, 4.634, 4.506], [-6.02, 1.158, 4.506], [-14.047, 5.793, 5.325], [0.0, 2.317, 5.325], [-10.033, 5.793, 5.325], [-12.04, 2.317, 5.325], [-6.02, 5.793, 5.325], [-8.027, 2.317, 5.325], [-2.007, 5.793, 5.325], [-4.013, 2.317, 5.325], [-10.025, 5.752, 7.704], [-12.051, 2.378, 7.773], [-6.023, 5.835, 7.79], [-2.043, 5.824, 7.834], [-13.984, 5.759, 7.807], [-3.974, 2.41, 7.798], [-8.031, 2.339, 7.809], [-16.048, 2.446, 7.873], [-16.003, 6.944, 8.574], [-11.943, 0.029, 8.564], [-10.048, 3.477, 8.633], [-4.08, 0.095, 8.732], [-6.013, 3.524, 8.599], [-8.081, -0.012, 8.53], [-13.963, 3.514, 8.855], [-2.079, 3.59, 8.886], [-1.712, 1.284, 10.703], [-13.949, 1.202, 10.919], [-11.191, 6.594, 10.933], [-15.951, 5.984, 11.002], [-15.937, 3.381, 11.259], [-10.429, 4.074, 11.03], [-4.387, 6.907, 11.344], [-5.859, 3.803, 11.032], [-8.554, 6.899, 10.934], [-6.549, 1.398, 11.605], [-13.41, 4.679, 11.877], [-8.119, 4.717, 11.97], [-2.345, 4.725, 12.184], [-11.832, 2.433, 12.464], [-3.605, 2.142, 12.6], [0.13, 0.923, 13.218], [-7.786, 1.533, 13.773], [-15.839, 3.725, 13.667], [-13.642, 6.853, 13.712], [-10.6, 7.172, 13.738], [-5.018, 7.237, 14.266], [-5.803, 3.666, 13.885], [-9.861, 3.648, 14.082], [-7.772, 5.915, 14.996], [-1.896, 2.15, 14.939], [-13.632, 2.41, 14.933], [-3.0, 5.31, 15.602], [-12.437, 5.288, 15.691], [-15.789, 5.714, 15.71], [-7.749, 1.811, 16.589], [-10.901, 2.072, 16.672], [-4.64, 2.226, 16.717], [-9.71, 5.492, 17.332], [-5.849, 5.327, 17.34], [-15.8, 1.97, 17.338], [-13.07, 7.266, 18.264], [-2.521, 7.236, 18.16], [-13.22, 3.797, 18.346], [-2.322, 3.78, 18.36], [-15.805, 5.659, 19.112], [-5.81, 2.021, 19.562], [-9.713, 2.035, 19.534], [-4.606, 5.538, 20.138], [-10.952, 5.539, 20.118], [-7.77, 5.578, 20.538], [-15.806, 1.973, 20.582], [-2.928, 1.973, 20.955], [-12.63, 2.028, 20.965], [-1.701, 5.576, 21.581], [-13.857, 5.534, 21.599], [-7.765, 1.96, 21.977], [-5.112, 7.246, 22.868], [-10.464, 7.225, 22.805], [-5.162, 3.775, 22.784], [-10.357, 3.795, 22.692], [-7.771, 5.502, 23.8], [-13.847, 2.138, 23.752], [-1.786, 2.153, 23.749]]}}], "notes_on_the_results": {"notes": ["in its cell the two crystals have mixed, so the interface isn't abrupt: the barrier there is that of the mixed layer found, and not of the contact's own crystal and face, and the interface energy includes the heat of that reaction, as far as this thin cell and short search let it go", "the search could add or remove atoms at the chemical potentials given, as if from a reservoir, and the interface energy includes what that gained; had the two crystals been their only source, with pure elements left over, the same cells would give 0.33 J/m², or less if those elements reacted in turn"]}, "run_times": ["structure search with the learned potential PET-MAD (181 atoms): 909 s on 16 vCPUs (AMD EPYC).", "r²SCAN relaxation in our DFT code (181 atoms): 220 s on 60 vCPUs (AMD EPYC).", "r²SCAN single point in our DFT code (181 atoms): 301 s on 60 vCPUs (AMD EPYC)."]}